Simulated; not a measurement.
{"formula": "Sr2Au4GaSi3", "space_group": "P-4m2", "property": "Bader charges", "method": {"name": "r²SCAN, with Bader's analysis of the density", "program": "our DFT code", "known_error": "In our tests on over 100 crystals, our DFT code's and VASP's mean charges of an element differed by 0.01 e in the median, and by about 0.3 e at most, in perchlorates, where our DFT code's match a calculation with all the electrons."}, "notes": ["Sites are numbered by element in the order of the structure's list, and are given only where an element's atoms differ by 0.05 e or more.", "A Bader charge is not an oxidation state: in a salt it's usually smaller, and in an alloy it also counts how the atoms share the space.", "Our own script averages the atoms' charges, and gives any maximum of the density on a bond between two like atoms of a non-metal or metalloid to those atoms.", "Electrons between the atoms, as in an electride, count as an atom's unless the density has a maximum there.", "The values leave out spin–orbit coupling."], "structure": {"cell": {"a": 4.402, "c": 10.432}, "sites": [["Sr", "2g", 0, 0.5, 0.2477], ["Au", "1a", 0, 0, 0], ["Au", "1b", 0.5, 0.5, 0], ["Au", "2g", 0, 0.5, 0.6322], ["Ga", "1c", 0.5, 0.5, 0.5], ["Si", "1d", 0, 0, 0.5], ["Si", "2g", 0, 0.5, 0.8707]], "relaxed_in": "r²SCAN", "starting_structure": "a calculated one from the Alexandria database"}, "values": {"mean_charges_e": {"Sr": 1.42, "Au": -1.06, "Ga": 0.41, "Si": 0.33}, "charges_of_unlike_sites_e": {"Au1": -0.86, "Au2": -0.86, "Au3": -1.27, "Si1": 0.27, "Si2": 0.37}, "mean_basin_volumes_Å3": {"Sr": 17.9, "Au": 25.0, "Ga": 16.0, "Si": 16.7}}, "ground_state": {"method": "r²SCAN", "program": "our DFT code", "energy_above_hull_meV_per_atom": 13, "magnetic_order": "none"}, "run_times": {"this_property": ["Our DFT code, r²SCAN single point with Bader charges (10 atoms, 432 k-points): 40 s on 4 vCPUs (AMD EPYC)."]}}